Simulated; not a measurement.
{"formula": "Sc2Al", "space_group": "P6_3/mmc", "property": "relaxed structure and ground state", "method": {"name": "LAK", "program": "VASP 6.6.1", "in_general": "The crystal is relaxed with density functional theory in VASP, a plane-wave PAW code, using LAK, a meta-GGA functional, with spin. DFT starts from a learned potential's guess (PET-MAD or PET-OMat) where that lies near the starting structure, and from the starting structure too where the guess goes far. A few collinear magnetic orders are tried wherever a moment survives, and the relaxation keeps the starting symmetry unless such an order lowers it. All this is at 0 K, for perfectly ordered crystals, without zero-point energy, spin–orbit coupling, a Hubbard U or long-range dispersion forces. VASP gives the energies, forces and stresses, and our own optimiser moves the atoms and the cell, with the stress corrected for the finite cutoff."}, "values": {"volume_Å3_per_atom": 21.62, "density_g_per_cm3": 2.99, "formation_energy_eV_per_atom": -0.368, "band_gap_eV": 0.0, "magnetic_order": "ferromagnetic", "net_spin_moment_μB_per_formula_unit": 0.69, "largest_atomic_spin_moment_μB": 0.27}, "structure": {"cell": {"a": 4.914, "c": 6.203}, "sites": [["Sc", "2a", 0, 0, 0], ["Sc", "2c", "1/3", "2/3", 0.25], ["Al", "2d", "1/3", "2/3", 0.75]], "relaxed_in": "LAK", "starting_structure": "a calculated one from the Materials Project", "before_relaxation": {"space_group": "P6_3/mmc", "cell": {"a": 4.893, "c": 6.161}, "sites": [["Sc", "2a", 0, 0, 0], ["Sc", "2c", "1/3", "2/3", 0.25], ["Al", "2d", "1/3", "2/3", 0.75]]}}, "notes_on_the_results": {"notes": ["Relaxed Sc₂Al: space group P6_3/mmc, 6 atoms in the primitive cell, 21.62 Å³ per atom, 2.99 g/cm³", "Neighbours: Sc1 has 8 Sc (2 at 3.10 and 6 at 3.23 Å) and 6 Al at 3.23 Å. Sc2 has 5 Al (3 at 2.84 and 2 at 3.10 Å) and 6 Sc at 3.23 Å. Al has 11 Sc (3 at 2.84, 2 at 3.10 and 6 at 3.23 Å).", "Formation energy: −0.368 eV per atom, from hcp Sc (space group P6_3/mmc, ferromagnetic in LAK, unlike the real metal) and fcc Al (space group Fm-3m).", "Magnetism: undecided, since the lowest states are too close to rank with confidence. One has no moments, and the results here are for another, which is ferromagnetic, with a net moment of 0.69 μB per formula unit (μ₀M = 0.123 T). The moments within atomic spheres, whose radii are about 0.4 of each atom's shortest bond and so grow with it, are Sc1 0.27, Sc2 0.16, Al −0.03 μB. DFT often gives a metal weak moments that the real one lacks, so these may not be real.", "This is the lowest state found from nine collinear starts. On the structure relaxed from parallel spins, rougher runs with fewer k-points give the states these energies in meV per Sc: parallel, 0; no moments, +4.4. With each relaxed and with the full k-points, the best other state lies 3.6 meV per Sc higher.", "Band gap (LAK): none, so it is a metal. The density of states at the Fermi level, averaged over about 0.1 eV, is 0.93 per eV per atom. Its spin polarisation is 41%, in favour of the majority spin."]}, "run_times": {"this_calculation": ["VASP, LAK single point, 16 runs: from 74 s (6 atoms, 245 k-points, light settings) to 20 min (12 atoms, 120 k-points, spin-polarised, light settings) on 4 vCPUs (AMD EPYC), summing to 97 min.", "The learned potential PET-OMat, finite-difference Hessian to precondition DFT's relaxation, 2 runs (6 atoms): 10 s each on 4 vCPUs (AMD EPYC).", "VASP, LAK relaxation (6 atoms, 180 k-points, 3 steps): 4.9 min on 4 vCPUs (AMD EPYC).", "VASP, LAK relaxation (6 atoms, 448 k-points, 3 steps): 3.1 min on 16 vCPUs (Intel Xeon).", "VASP, LAK single point with band energies (6 atoms, 448 k-points, bands at 104 k-points, spin-polarised): 5.9 min on 16 vCPUs (AMD EPYC).", "Together these used 9.2 vCPU-hours."]}}